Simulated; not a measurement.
{"formula": "LaPd3PtB", "space_group": "P6/mmm", "property": "plasma frequency and Fermi velocity", "method": {"name": "r²SCAN", "program": "The DFT code and BoltzTraP2 26.3.1", "known_error": "In our tests on 28 metals, its plasma frequencies missed the measured ones by 13% in the median and were mostly too high, most of all in the magnets Fe and FeSn, at 1.7 and 2.6 times the measured."}, "notes": ["BoltzTraP2 interpolated the bands from 95 irreducible k-points. The sums over the Fermi surface are at 300 K, without spin–orbit coupling. The plasma frequency is Drude's, unscreened. All electrons are taken to have one mean free path λ, which isn't calculated. Correlations that make electrons heavier are left out."], "values": {"plasma_frequency_eV": 3.77, "rms_fermi_velocity_1e5_m_per_s": 5.7, "resistivity_times_mean_free_path_1e-16_ohm_m2": 21.7, "lowest_plasma_frequency_eV": 2.19, "highest_plasma_frequency_eV": 5.74, "resistivity_times_mean_free_path_along_best_axis_1e-16_ohm_m2": 10.3, "resistivity_times_mean_free_path_along_worst_axis_1e-16_ohm_m2": 48.7}, "structure": {"cell": {"a": 5.477, "c": 7.64}, "sites": [["La", "1a", 0, 0, 0], ["La", "1b", 0, 0, 0.5], ["Pd", "6i", 0.5, 0, 0.303], ["Pt", "2c", "1/3", "2/3", 0], ["B", "2d", "1/3", "2/3", 0.5]], "relaxed_in": "r²SCAN", "starting_structure": "a calculated one from the Open Quantum Materials Database"}, "ground_state": {"method": "r²SCAN", "program": "dft", "energy_above_hull_meV_per_atom": 34, "magnetic_order": "none"}, "notes_on_the_results": {"notes": ["The plasma frequency is 2.19 eV in the ab plane and 5.74 along c, with a root mean square of 3.77. On their own k-mesh, these sums have 0.28 states per eV and atom at the Fermi level.", "The resistivity times λ is 48.7 × 10⁻¹⁶ Ω m² in the ab plane and 10.3 along c, with a harmonic mean of 21.7."]}, "run_times": {"this_property": ["r²SCAN single point with band energies (12 atoms, 245 k-points, bands at 48 k-points): 22 s on 4 vCPUs (AMD EPYC).", "r²SCAN single point with band energies, 2 runs (12 atoms, 245 k-points): 8 s (bands at 95 k-points) and 22 s (bands at 320 k-points) on 16 vCPUs (AMD EPYC).", "BoltzTraP2, band interpolation and Boltzmann transport, 2 runs (12 atoms, 6 bands): 4 s (48 irreducible k-points) and 4 s (95 irreducible k-points) on 4 vCPUs (Intel Xeon).", "Together these used 10 vCPU-minutes."]}}